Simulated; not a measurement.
{"formula": "Ga2SiS", "space_group": "I-42d", "property": "Raman spectrum", "method": {"name": "harmonic modes at Γ, from force constants, Born charges and Raman tensors by perturbation theory in r²SCAN, with Placzek's formula for a powder's areas at 532 nm and 300 K, off resonance", "program": "The DFT code, with our own scripts for the modes, their symmetries and their areas", "known_error": "In our tests on 40 insulators, half of 110 measured Raman lines were met within 1.4%, and nine in ten within 7%; the line of largest area was the one that is measured strongest in 8 of 10 crystals (whose spectra we took from memory), and no efficiency was set against a measured one."}, "notes": ["Strongest means of largest area. Widths aren't calculated, and a narrow line may stand taller.", "Only a few kinds of bond are examined in naming a mode's motion, so it may also stretch others.", "Stability away from Γ wasn't calculated.", "The remaining notes are on the crystal's structure and ground state.", "The gap in r²SCAN is typically 20 to 30% too narrow, by our tests."], "caution": "Some of these results are doubtful; see the notes after them.", "structure": {"cell": {"a": 5.536, "c": 11.236}, "sites": [["Ga", "8d", 0.2392, 0.25, 0.125], ["Si", "4a", 0, 0, 0], ["S", "4b", 0, 0, 0.5]], "relaxed_in": "r²SCAN", "starting_structure": "a calculated one from the Alexandria database"}, "values": {"lines_allowed_by_symmetry": 13, "strongest_line_cm-1": 197, "strongest_line_percent_of_area": 52, "strongest_line_efficiency_1e-9_per_cm_per_sr": 3600, "total_efficiency_1e-9_per_cm_per_sr": 7100, "lines": [{"frequency_cm-1": 85, "symmetry": "E", "area_percent_of_strongest": 4, "kinetic_energy_and_motion": "Ga 88%"}, {"frequency_cm-1": 111, "symmetry": "E", "area_percent_of_strongest": 6, "kinetic_energy_and_motion": "Ga 84%, Si 16%"}, {"frequency_cm-1": 127, "symmetry": "B1", "area_percent_of_strongest": 6, "kinetic_energy_and_motion": "Ga 88%"}, {"frequency_cm-1": 127, "symmetry": "B2", "area_percent_of_strongest": 2, "kinetic_energy_and_motion": "Ga 88%"}, {"frequency_cm-1": 197, "symmetry": "A1", "area_percent_of_strongest": 100, "kinetic_energy_and_motion": "Ga 100%"}, {"frequency_cm-1": 238, "symmetry": "B2", "area_percent_of_strongest": 3, "kinetic_energy_and_motion": "S 82%, Ga 17%; stretches Ga–S"}, {"frequency_cm-1": 254, "symmetry": "B1", "area_percent_of_strongest": 9, "kinetic_energy_and_motion": "S 97%; stretches Ga–S"}, {"frequency_cm-1": 257, "symmetry": "E", "area_percent_of_strongest": 2, "kinetic_energy_and_motion": "S 89%; stretches Ga–S"}, {"frequency_cm-1": 271, "symmetry": "E", "area_percent_of_strongest": 7, "kinetic_energy_and_motion": "S 85%; stretches Ga–S"}, {"frequency_cm-1": 361, "symmetry": "E", "area_percent_of_strongest": 6, "kinetic_energy_and_motion": "Si 84%, Ga 15%; stretches Ga–Si"}, {"frequency_cm-1": 385, "symmetry": "B1", "area_percent_of_strongest": "<1", "kinetic_energy_and_motion": "Si 90%; stretches Ga–Si"}, {"frequency_cm-1": 407, "symmetry": "E", "area_percent_of_strongest": 41, "kinetic_energy_and_motion": "Si 77%, Ga 22%; stretches Ga–Si"}, {"frequency_cm-1": 412, "symmetry": "B2", "area_percent_of_strongest": 9, "kinetic_energy_and_motion": "Si 74%, Ga 26%; stretches Ga–Si"}], "optical_modes_by_where_symmetry_allows_them": {"Raman": "A1 + 3B1", "Raman and infrared": "3B2 + 6E", "neither Raman nor infrared": "2A2"}, "mean_electronic_permittivity": 10.21}, "ground_state": {"method": "r²SCAN", "program": "dft", "energy_above_hull_meV_per_atom": 51, "magnetic_order": "none"}, "notes_on_the_results": {"notes": ["In the vibration at 197 cm⁻¹, with the largest move of an atom taken as 0.1 Å, the first-order changes of length include +0.06 Å for Ga–Si (2.38 Å long) and −0.06 Å for Ga–S (2.44 Å long).", "With a least direct gap of only 1.87 eV in r²SCAN, the Raman strengths are rough, and in our test a gap of 1.2 eV gave ZnO the wrong strongest line. They grow fast as a gap narrows, so any error in the gap shows in them, and a laser of 2.33 eV that is near the real gap, or above it, gives other strengths, by resonance.", "Polar modes are given at their transverse frequencies, with only the Raman area that is scattered within about 15 cm⁻¹ of those. Their longitudinal and oblique waves scatter at other frequencies, up to 418 cm⁻¹, and are left out of the lines, the total and the shares."]}, "run_times": {"this_property": ["r²SCAN DFPT Γ-point phonons, permittivity and Born charges with their ground state (8 atoms, 5×5×5 k-mesh, 9×9×9 k-mesh for the density and further k-points of its own for the field's response): 46 s on 16 vCPUs (AMD EPYC).", "r²SCAN DFPT Raman tensors and χ⁽²⁾ with their ground state (8 atoms, 4×4×4 k-mesh, 8×8×8 k-mesh for the density and further k-points of its own for the field's response): 1.8 min on 16 vCPUs (Intel Xeon).", "Together these used 41 vCPU-minutes."]}}